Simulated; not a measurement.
{"formula": "Fe2MnAl", "space_group": "I4mm", "property": "dilute substitutional solute", "of": {"solute": "Ba"}, "method": {"name": "r²SCAN supercell, relaxed in a fixed cell and corrected for its strain", "program": "dft", "known_error": "In pure non-magnetic metals, plain r²SCAN missed 22 measured heats of solution by 0.13 eV on average and up to 0.5, 32 changes of volume by 0.6 Å³ and up to 3.8, with transition metals' the worst, and 18 bindings with a vacancy by 0.07 eV and up to 0.2, and all three heats at saturation were 0.3 to 0.7 eV too high; no compound was checked; no magnet was checked in this functional."}, "notes": ["One atom of Ba took the place of one of Al or Fe or Mn in an antiferromagnetic supercell of 64 atoms that repeats every 10.2 Å, and the atoms were relaxed in the fixed cell. Each of three unlike sites was calculated.", "The remaining notes are on the crystal's structure and ground state.", "r²SCAN puts the magnetic metals Cr, Fe and Co too low in energy beside many of their compounds, so one that has been made can seem unstable, most of all where that element is among its competing phases.", "A non-collinear magnetic order, of which none was calculated, may be lower.", "r²SCAN can give a metal moments that are too large, or that the real one lacks, and can choose the wrong order."], "caution": "The crystal's structure or ground state is in some doubt; see the notes after the results.", "values": {"replaces": "Al", "heat_of_solution_from_its_element_eV": 5.21, "chemical_potential_of_the_replaced_atom_for_that_heat_from_its_element_eV": -0.63, "heat_of_solution_at_saturation_eV": 5.21, "change_of_volume_Å3_per_solute_atom": 20.9}, "structure": {"cell": {"a": 3.622, "c": 7.718}, "sites": [["Fe", "4b", 0, 0.5, 0], ["Mn", "2a", 0, 0, 0.2472], ["Al", "2a", 0, 0, 0.7485]], "relaxed_in": "r²SCAN", "starting_structure": "a calculated one from the Materials Project"}, "ground_state": {"method": "r²SCAN", "program": "dft", "energy_above_hull_meV_per_atom": 85, "magnetic_order": "antiferromagnetic"}, "notes_on_the_results": {"notes": ["Its heat of solution on Al is 5.21 eV, counted from bcc Ba (space group Im-3m). By these energies the host lies above a mixture of other phases, and so can't grow in equilibrium. The conditions that those would set stand in for its growth, and of them the one that favours the solute most is taken, with a chemical potential, counted from the element at 0 K, of −0.63 eV for Al, in equilibrium with solid Fe₃Al from our own calculations and solid Fe₅Al (structure by analogy). The heat would be 5.45 eV on Fe and 6.05 eV on Mn, in the growth that favours each. So those differences needn't be site preferences. The Ba prefers the site of Al to that of Fe by 0.25 eV where the host is grown poorest in Al, and the site of Al to that of Fe by 0.21 eV where it is poorest in Fe or Mn. None of the compounds of Ba that were calculated would form first in that growth, so the heat at saturation is the same. The higher the heat at saturation, the less dissolves. The host lies 85 meV per atom above its competing phases of other formulas, and is taken as level with them for the chemical potentials, which is a convention: setting them by the host and some of those phases could move a heat by many times that much.", "With the Ba on Al, relaxing moves the nearest atoms: 4 Mn by 0.12 Å outwards; 8 Fe by 0.15 Å outwards on average. The Ba stays on the site, and as nearest neighbours has 4 Mn at 2.68 Å and 8 Fe at 2.75 to 2.85 Å. By the cell's stress and the host's bulk modulus, each atom of Ba would swell the crystal by 20.9 Å³, or 166% of a mean atom's volume. For the fixed cell's strain, 0.13 eV has been taken off its energy there. For a large misfit, larger cells changed the heats by up to 0.2 eV in our three tests, and may change them by more. The Ba itself has next to no moment. The cell has a net moment of 0.43 μB.", "On Fe the Ba would change the volume by +27.2 Å³, and has 4 Fe at 2.72 Å, 4 Mn at 2.73 Å and 4 Al at 2.89 Å. On Mn it would change the volume by +24.2 Å³, and has 8 Fe at 2.69 to 2.84 Å and 4 Al at 2.76 Å.", "No site between the atoms was calculated. Each cell was relaxed again after the Ba had been pushed 0.3 Å off its place, so that no symmetry could hold it. That gained no more than 0.02 eV. A lower form may still have been missed. Zero-point motion and the entropy of vibrations are left out.", "The remaining notes are on the crystal's structure and ground state.", "The crystal's structure is within 0.1 Å of space group I4/mmm.", "The crystal's relaxation began in space group Fm-3m with 4 atoms in the primitive cell, and didn't keep that symmetry.", "Another structure of this formula, one from the Materials Project in space group F-43m, lies 71 meV per atom below the crystal."]}, "run_times": {"this_property": ["Choice of a supercell: 3 s on 16 vCPUs (AMD EPYC).", "r²SCAN single point (8 atoms, 1,600 k-points, spin-polarised): 12 s on 16 vCPUs (AMD EPYC).", "r²SCAN single point, 5 runs (spin-polarised): from 12 s (8 atoms, 1,600 k-points) to 4.5 min (64 atoms, 200 k-points) on 16 vCPUs (AMD EPYC), summing to 11 min.", "r²SCAN relaxation in a fixed cell, 9 runs (64 atoms, 3×3×3 k-mesh, spin-polarised): from 53 s (4 steps) to 5.3 min (7 steps) on 16 vCPUs, summing to 24 min.", "Together these used 9.4 vCPU-hours.", "Its runs, timed or not, include those on the perfect crystal, but not any shared ones behind its elements' energies and its competing phases."]}}